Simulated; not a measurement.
{"formula": "MnO", "space_group": "Fm-3m", "property": "the elastic constants, and the bulk, shear and Young's moduli", "method": {"name": "small strains, starting from the crystal as relaxed in r²SCAN+U (U = 1.7 eV on Mn)", "program": "our DFT code", "run_in": "r²SCAN+U", "as_run": ["Our DFT code strained the relaxed crystal, in r²SCAN+U."], "in_general": "The cell is strained slightly along each independent direction, its atoms are relaxed, and the elastic constants are read from the stresses, in the ground state's own method and magnetic order. The moduli are Hill's means for a dense polycrystal at 0 K. They say how a perfect crystal gives at first, and nothing of when it yields or breaks. Our DFT code, VASP or ABINIT gives the forces and stresses, and our own scripts fit the constants to them. Outside our DFT code they also relax the atoms, and they correct VASP's stress for its cutoff."}, "notes": ["Our DFT code strained the relaxed crystal, in r²SCAN+U."], "values": {"bulk_modulus_in_GPa": 161, "shear_modulus_in_GPa": 68, "Young's_modulus_in_GPa": 179}, "structure": {"cell": {"a": 4.442}, "sites": [["Mn", "4a", 0, 0, 0], ["O", "4b", 0.5, 0.5, 0.5]], "relaxed_in": "r²SCAN+U (U = 1.7 eV on Mn)", "starting_structure": "a measured one from the Crystallography Open Database"}, "notes_on_the_results": {"notes": ["Elastic constants in GPa (atoms relaxed under strains of about 1%, averaged over magnetic domains): C₁₁ = 236, C₁₂ = 124, C₄₄ = 77.8.", "A polycrystal, by Hill's mean: bulk modulus 161 GPa, shear modulus 68.1 GPa, Young's modulus 179 GPa, Poisson's ratio 0.31."]}, "run_times": {"this_calculation": ["Our DFT code, r²SCAN+U relaxation in a fixed cell for the elastic constants, 4 runs (4 atoms, 500 k-points, spin-polarised, 1 step): 4 to 21 s each on 16 vCPUs, summing to 35 s.", "Our DFT code, r²SCAN+U relaxation in a fixed cell for the elastic constants (4 atoms, 500 k-points, spin-polarised, 1 step): 5 s on 4 vCPUs (Intel Xeon).", "Together these used 9.7 vCPU-minutes."]}}